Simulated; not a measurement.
{"formula": "NaOsO3", "space_group": "Pnma", "property": "relaxed structure and ground state", "method": {"name": "vdW-DF2", "program": "VASP 6.6.1", "in_general": "The crystal is relaxed with density functional theory in VASP, a plane-wave PAW code, using vdW-DF2, a nonlocal van der Waals functional, with spin. DFT starts from a learned potential's guess (PET-MAD or PET-OMat) where that lies near the starting structure, and from the starting structure too where the guess goes far. A few collinear magnetic orders are tried wherever a moment survives, and the relaxation keeps the starting symmetry unless such an order lowers it. All this is at 0 K, for perfectly ordered crystals, without zero-point energy, spin–orbit coupling or a Hubbard U. VASP gives the energies, forces and stresses, and our own optimiser moves the atoms and the cell, with the stress corrected for the finite cutoff."}, "values": {"volume_Å3_per_atom": 11.56, "density_g_per_cm3": 7.51, "formation_energy_eV_per_atom": -1.588, "band_gap_eV": 0.17, "least_direct_gap_eV": 0.29, "magnetic_order": "antiferromagnetic", "net_spin_moment_μB_per_formula_unit": 0.0, "largest_atomic_spin_moment_μB": 0.89}, "structure": {"cell": {"a": 5.503, "b": 7.737, "c": 5.429}, "sites": [["Na", "4c", 0.0409, 0.25, 0.4899], ["Os", "4a", 0, 0, 0], ["O", "4c", 0.4843, 0.25, 0.5913], ["O", "8d", 0.2054, 0.5461, 0.7033]], "relaxed_in": "vdW-DF2", "starting_structure": "a calculated one from the Materials Project", "before_relaxation": {"space_group": "Pnma", "cell": {"a": 5.4, "b": 7.564, "c": 5.301}, "sites": [["Na", "4c", 0.0426, 0.25, 0.4888], ["Os", "4a", 0, 0, 0], ["O", "4c", 0.4769, 0.25, 0.5874], ["O", "8d", 0.2069, 0.5451, 0.7044]]}}, "notes_on_the_results": {"notes": ["Relaxed NaOsO₃: space group Pnma, 20 atoms in the primitive cell, 11.56 Å³ per atom, 7.51 g/cm³", "Neighbours: Na has 8 O at 2.29 to 2.72 Å [2 more O at 3.11 to 3.17 Å]. Os has 6 O (2 at 1.99 and 4 at 2.00 Å) [OsO₆ octahedron]. O1 has 2 Os at 2.00 Å (151° apart) and 2 Na at 2.29 and 2.50 Å. O2 has 2 Os at 1.99 and 2.00 Å (151° apart) and 3 Na (1 at 2.33, 1 at 2.62 and 1 at 2.72 Å). The shortest Na–Os distance is 3.18 Å, Na–Na 3.79 Å and Os–Os 3.87 Å.", "Formation energy: −1.588 eV per atom, from bcc Na (space group Im-3m), hcp Os (space group P6_3/mmc) and O₂ molecules.", "Magnetism: antiferromagnetic, with no net moment. Spins are opposed in all of the Os–Os pairs at 3.87 Å and in none at 5.43 Å. The spins form alternating (110) layers, 2.2 Å apart. The pairs that O bridges at over 140° are Os–O–Os at 3.87 Å (151°), all opposed. The moments within atomic spheres, whose radii are about 0.4 of each atom's shortest bond and so grow with it, are Os ±0.89 μB.", "This is the lowest state found from 18 collinear starts. On the structure relaxed from parallel spins, rougher runs with fewer k-points give the states these energies in meV per Os, by the share of Os–Os pairs that are opposed: this order (all at 3.87 Å, none at 5.42 Å and none at 5.51 Å), −94; 5/6 at 3.87 Å, none at 5.42 Å and none at 5.51 Å, −45; 2/3 at 3.87 Å, all at 5.42 Å and all at 5.51 Å (0.6 μB on Os), −33; 2/3 at 3.87 Å, none at 5.42 Å and none at 5.51 Å, −30; parallel (0.5 μB on Os), 0. With each relaxed and with the full k-points, this state lies 99 meV per Os below parallel spins. The list leaves out further states, from −14.5 up.", "Band gap (vdW-DF2): 0.17 eV, indirect, from a point near k = (0, 0.26, 0.26) to a point near k = (0.26, 0.03, 0.26). The least direct gap is 0.29 eV, at a point near k = (0.25, 0.06, 0.23). Here k is in the reciprocal axes of the conventional cell."]}, "run_times": {"this_calculation": ["VASP, vdW-DF2 single point, 23 runs: from 66 s (20 atoms, 72 k-points, light settings) to 31 min (20 atoms, 72 k-points, spin-polarised, light settings) on 32 vCPUs, summing to 2.1 h.", "The learned potential PET-OMat, finite-difference Hessian to precondition DFT's relaxation, 3 runs: from 9 s (20 atoms) to 13 s (40 atoms) on 4 vCPUs (AMD EPYC), summing to 32 s.", "VASP, vdW-DF2 relaxation, 3 runs (spin-polarised): from 3.5 min (20 atoms, 36 k-points, 4 steps) to 32 min (40 atoms, 50 k-points, 5 steps) on 32 vCPUs (AMD EPYC), summing to 45 min.", "VASP, vdW-DF2 single point with band energies (20 atoms, 96 k-points, bands at 387 k-points, spin-polarised): 14 min on 32 vCPUs (Intel Xeon).", "Together these used 98 vCPU-hours."]}}